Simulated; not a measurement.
{"formula": "Cs2OsCl5F", "space_group": "I4mm", "property": "Bader charges", "method": {"name": "r²SCAN+rVV10, with Bader's analysis of the density", "program": "our DFT code", "known_error": "In our tests on over 100 crystals, our DFT code's and VASP's mean charges of an element differed by 0.01 e in the median, and by about 0.3 e at most, in perchlorates, where our DFT code's match a calculation with all the electrons."}, "notes": ["A Bader charge is not an oxidation state: in a salt it's usually smaller, and in an alloy it also counts how the atoms share the space.", "Our own script averages the atoms' charges, and gives any maximum of the density on a bond between two like atoms of a non-metal or metalloid to those atoms.", "The values leave out spin–orbit coupling.", "The remaining notes are on the crystal's structure and ground state.", "Without a U, the gap in r²SCAN+rVV10 of a compound with moments on an open d shell can be several times too narrow.", "With spin–orbit coupling a gap in r²SCAN+rVV10 is usually too narrow, so it needn't be nearer the real one than the gap without.", "The magnetic orders were compared without spin–orbit coupling, which is strong on Os, and can change which is lowest.", "r²SCAN+rVV10 can choose the wrong magnetic order, or give one to a crystal that really has none."], "caution": "The crystal's structure or ground state is in some doubt; see the notes after the results.", "structure": {"cell": {"a": 7.171, "c": 9.9}, "sites": [["Cs", "4b", 0, 0.5, 0], ["Os", "2a", 0, 0, 0.2459], ["Cl", "2a", 0, 0, 0.0132], ["Cl", "8c", 0.2325, 0.2325, 0.2509], ["F", "2a", 0, 0, 0.4396]], "relaxed_in": "r²SCAN+rVV10", "starting_structure": "a calculated one from the Alexandria database"}, "values": {"mean_charges_e": {"Cs": 0.88, "Os": 1.68, "Cl": -0.56, "F": -0.65}, "mean_basin_volumes_Å3": {"Cs": 35.8, "Os": 13.3, "Cl": 29.5, "F": 17.9}}, "ground_state": {"method": "r²SCAN+rVV10", "program": "our DFT code", "energy_above_hull_meV_per_atom": 5, "magnetic_order": "antiferromagnetic"}, "notes_on_the_results": {"notes": ["The remaining notes are on the crystal's structure and ground state.", "By the formula's charges, its Os has four 5d electrons, and in an octahedron spin–orbit coupling usually leaves such an ion with no moment (J = 0). So the real crystal may well have no moments on Os, and no order of them. In our tests K₂OsBr₆ and Ba₂YIrO₆ kept their moments even with the coupling, though both are really non-magnetic (Warzanowski et al., doi:10.1103/PhysRevB.108.125120, 2023; and Hammerath et al., arXiv:1707.06027, 2017)."]}, "run_times": {"this_property": ["Our DFT code, r²SCAN+rVV10 single point with Bader charges (18 atoms, 72 k-points, spin-polarised): 27 s on 16 vCPUs (AMD EPYC)."]}}